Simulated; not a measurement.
{"formula": "Rb3Y2NpSe6", "space_group": "C2/m", "property": "magnetic ordering temperature, exchange couplings and magnons", "method": {"name": "r²SCAN+rVV10 fit to collinear orders' energies, with a classical Monte Carlo", "program": "The DFT code and UppASD 6.0.2", "known_error": "Our tests had too few crystals with such spins to give its error."}, "notes": ["These values belong to the calculated collinear order, which may well not be the real one, and another order would have others.", "The couplings are from the energies of collinear orders, with the relaxed crystal held. 10 runs were made, in cells of up to 24 atoms. The k-meshes have 12 to 18 points.", "The Curie–Weiss temperature is much rougher than an ordering temperature, and can have the wrong sign where couplings compete.", "With the same couplings, quantum spins S would have mean-field and Curie–Weiss temperatures (S + 1)/S times as large as these classical ones.", "The remaining notes are on the crystal's structure and ground state.", "A partly filled 5f shell has several states in r²SCAN, and a calculation can end in one that is up to 0.1 eV per atom above the lowest, with another gap and another ranking of the magnetic orders.", "The ground state's moments on neptunium are the spins alone, without the orbital moments that spin–orbit coupling brings. The real moments on neptunium, and their order, may be quite different, or they may vanish.", "r²SCAN puts the filled 5f levels of neptunium too high and the empty ones too low, so the real gap may be much wider than r²SCAN's.", "With spin–orbit coupling a gap in r²SCAN+rVV10 is usually too narrow, so it needn't be nearer the real one than the gap without.", "r²SCAN+rVV10 can choose the wrong magnetic order, or give one to a crystal that really has none."], "caution": "Some of these results are doubtful; see the notes after them.", "structure": {"cell": {"a": 7.349, "b": 12.741, "c": 8.271, "beta": 107.29}, "sites": [["Rb", "2a", 0, 0, 0], ["Rb", "4g", 0, 0.3346, 0], ["Y", "4h", 0, 0.1671, 0.5], ["Np", "2d", 0, 0.5, 0.5], ["Se", "4i", 0.2266, 0, 0.6988], ["Se", "8j", 0.2361, 0.3298, 0.6992]], "relaxed_in": "r²SCAN+rVV10", "starting_structure": "a calculated one from the Alexandria database"}, "values": {"neel_temperature_K": null}, "ground_state": {"method": "r²SCAN+rVV10", "program": "dft", "energy_above_hull_meV_per_atom": 2, "magnetic_order": "antiferromagnetic", "kind_of_order_is_decided_in_this_method": false}, "notes_on_the_results": {"notes": ["The fit is too poor for any of the figures below to be given as a value. Such a misfit comes from couplings of more than two spins, from orbitals that are filled differently in different orders, or from longer couplings than could be fitted.", "They are fitted to E = −Σ J e·e over pairs of unit vectors, so a positive J favours parallel spins. There are 4 couplings, out to 9.3 Å, which take in those of longer bonds. Of the couplings, 3 are too small to tell from none, and taken as none. The fit misses the energies by 1.2 meV per spin, where those energies span 2.6 meV per spin. The spins are Np 4.0 μB, by the orders' net moments. Spin–orbit coupling is left out, and the functional describes the f moments of Np badly, so what follows may be far from the truth.", "The chief couplings in meV, each with the first atom's number of such neighbours: Np–Np +0.55 (2 at 7.35 Å).", "All of one atom's couplings add up to: Np +1.09 meV.", "In the model this order is stable against every small turn, so no spiral, canting or other order lies lower.", "In a classical Monte Carlo (UppASD) it orders at 0.09 K, against 4.2 K in mean field. Its couplings of over a twentieth of the strongest join the spins only into chains. The Monte Carlo's figure then rests on what little holds the order together, and on the shape of the sample that was simulated, so it isn't given as a value. Whether and where the real crystal orders would also depend on quantum fluctuations and on the anisotropy, which is left out. The Curie–Weiss temperature is +4.2 K for these classical spins.", "Magnons, by UppASD's linear spin-wave theory without anisotropy: their band is 1.1 meV wide, and a softer mode lies below the long waves, so no speed is given for them.", "The remaining notes are on the crystal's structure and ground state.", "The ground state's band edges weren't searched for again with spin–orbit coupling, so its gap with that may be too wide."]}, "run_times": {"this_property": ["r²SCAN+rVV10 single point, 10 runs (24 atoms, spin-polarised): from 1.7 min (12 k-points) to 16 min (18 k-points) on 16 vCPUs (Intel Xeon), summing to 49 min.", "UppASD, classical Heisenberg Monte Carlo temperature scan with the model's ground state and spin waves (2 spins and 2 couplings per cell, supercells of some thousands of spins): 28 s on 16 vCPUs (AMD EPYC).", "Together these used 13 vCPU-hours."]}}